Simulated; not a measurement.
{"formula": "Cd4Al6O12Te", "space_group": "I-43m", "property": "large polarons", "method": {"name": "r²SCAN, by Fröhlich's model and Feynman's solution of it, from the band masses, the Born charges and the vibrations at Γ", "program": "dft", "known_error": "In our tests on six simple semiconductors and halides, the electrons' coupling lay within 20% of the value that follows from measurements in five (listed by Devreese, arXiv:cond-mat/0004497) and was half of it in CuCl (whose measured phonon we took from memory), and holes, edges of d or f bands and compounds of Pb, Bi or Po weren't tested."}, "notes": ["Spin–orbit coupling is left out. Where an edge is made of the levels of Te, other than s levels, it can change that carrier's mass severalfold, and the other values change with the mass.", "Masses are in electron masses, at the polar phonons' energy from each band edge, and α is the Fröhlich coupling. The model leaves out short-range forces, which can trap a carrier whatever its α.", "Here k is in the reciprocal vectors of the cell that is given.", "The remaining notes are on the crystal's structure and ground state.", "The gap in r²SCAN is typically 20 to 30% too narrow, by our tests.", "With spin–orbit coupling a gap in r²SCAN is usually too narrow, so it needn't be nearer the real one than the gap without."], "structure": {"cell": {"a": 8.977}, "sites": [["Cd", "8c", 0.1799, 0.1799, 0.1799], ["Al", "12d", 0.25, 0.5, 0], ["O", "24g", 0.1436, 0.1436, 0.4207], ["Te", "2a", 0, 0, 0]], "relaxed_in": "r²SCAN", "starting_structure": "a calculated one from the Materials Project"}, "values": {"electron_frohlich_coupling": 1.71, "electron_polaron_binding_meV": 86, "electron_polaron_mass_m_e": 0.48, "hole_frohlich_coupling": 11.3, "hole_polaron_binding_meV": null, "hole_polaron_mass_m_e": null, "mean_longitudinal_polar_phonon_meV": 49}, "ground_state": {"method": "r²SCAN", "program": "dft", "energy_above_hull_meV_per_atom": 0, "magnetic_order": "none"}, "notes_on_the_results": {"notes": ["ε∞ is 3.29 and ε₀ is 7.05, and 1/ε∞ − 1/ε₀, as a mean over directions, is 0.162. The longitudinal polar modes that screen most lie between 16 and 110 meV. One mean stands for them only roughly.", "Electrons, at Γ: the conductivity mass is 0.35, and α uses ⟨√m⟩² = 0.35. Summed over the polar modes, α is 1.71, and with a mean phonon of 49 meV the length √(ħ/2mω) is 14.9 Å. The polaron is bound by 86.4 meV, and its mass is 0.48.", "Holes, at a point near k = (0.5, 0.5, 0.33): the conductivity mass is 13, and α uses ⟨√m⟩² = 15, over 3 bands. Summed over the polar modes, α is 11.34, and with a mean phonon of 49 meV the length √(ħ/2mω) is 2.2 Å. The polaron is bound by 816 meV, and its mass is 4100. The bands' mixing, which is left out, would make the polaron heavier. By direction and band, the masses run from about 0.97 to 47 or more, so one mass stands for them only roughly. The polaron's binding and mass count as no value, since so strongly coupled a carrier may well trap itself and hop, which a large polaron's model doesn't describe. At Γ the valence bands are within 0.02 eV of this edge, which a parabola with that conductivity mass wouldn't be, so the holes' values are rough."]}, "run_times": {"this_property": ["r²SCAN DFPT Γ-point phonons, permittivity and Born charges with their ground state (23 atoms, 3×3×3 k-mesh, further k-points of its own for the field's response): 52 s on 16 vCPUs (AMD EPYC).", "r²SCAN single point with band energies, 2 runs (23 atoms, 3×3×3 k-mesh): 14 s (bands at 49 k-points) and 27 s (bands at 99 k-points) on 16 vCPUs (AMD EPYC).", "r²SCAN single point with band energies (23 atoms, 3×3×3 k-mesh, bands at 1 k-point): 9 s on 4 vCPUs (AMD EPYC).", "Together these used 25 vCPU-minutes."]}}